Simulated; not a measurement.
{"formula": "VAl13", "space_group": "C2/m", "property": "Bader charges", "method": {"name": "r²SCAN, with Bader's analysis of the density", "program": "our DFT code", "known_error": "In our tests on over 100 crystals, our DFT code's and VASP's mean charges of an element differed by 0.01 e in the median, and by about 0.3 e at most, in perchlorates, where our DFT code's match a calculation with all the electrons."}, "notes": ["Sites are numbered by element in the order of the structure's list, and are given only where an element's atoms differ by 0.05 e or more.", "A Bader charge is not an oxidation state: in a salt it's usually smaller, and in an alloy it also counts how the atoms share the space.", "Our own script averages the atoms' charges, and gives any maximum of the density on a bond between two like atoms of a non-metal or metalloid to those atoms.", "Electrons between the atoms, as in an electride, count as an atom's unless the density has a maximum there."], "structure": {"cell": {"a": 10.803, "b": 8.17, "c": 5.21, "beta": 103.06}, "sites": [["V", "2a", 0, 0, 0], ["Al", "2c", 0, 0, 0.5], ["Al", "4i", 0.2336, 0, 0.8967], ["Al", "4i", 0.3908, 0, 0.5851], ["Al", "8j", 0.0773, 0.2857, 0.8054], ["Al", "8j", 0.1791, 0.1775, 0.2995]], "relaxed_in": "r²SCAN", "starting_structure": "a calculated one from the Open Quantum Materials Database"}, "values": {"mean_charges_e": {"V": -0.15, "Al": 0.01}, "charges_of_unlike_sites_e": {"Al1": -0.23, "Al2": 0.1, "Al3": -0.17, "Al4": 0.12, "Al5": 0.02}, "mean_basin_volumes_Å3": {"V": 14.2, "Al": 16.1}}, "ground_state": {"method": "r²SCAN", "program": "our DFT code", "energy_above_hull_meV_per_atom": 68, "magnetic_order": "none"}, "run_times": {"this_property": ["Our DFT code, r²SCAN single point with Bader charges (14 atoms, 384 k-points): 27 s on 16 vCPUs (AMD EPYC)."]}}